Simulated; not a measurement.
{"formula": "CdSe", "space_group": "P6_3mc", "property": "the elastic constants, and the bulk, shear and Young's moduli, in HSE06", "method": {"name": "small strains in HSE06, starting from the crystal as relaxed in HSE06", "program": "dft", "run_in": "HSE06", "as_run": ["The DFT code strained the relaxed crystal in HSE06. Its stresses are corrected for a coarse k-mesh by runs of r²SCAN."], "in_general": "The crystal is relaxed in HSE06, with D3 dispersion if its ground state is in HSE06+D3 or has layers, chains or molecules, and strained slightly along each independent direction, in its magnetic order. Each cell's atoms are relaxed on a coarse k-mesh, and r²SCAN's change of stress on a fine one corrects for that, except in magnetic, correlated or nearly gapless insulators. The moduli are Hill's means at 0 K. The DFT code relaxes the crystal and each strained cell's atoms, and gives the stresses. Our own scripts combine them and fit the constants."}, "notes": ["The DFT code strained the relaxed crystal in HSE06. Its stresses are corrected for a coarse k-mesh by runs of r²SCAN."], "values": {"bulk_modulus_in_HSE06_in_GPa": 50, "shear_modulus_in_HSE06_in_GPa": 16, "Young's_modulus_in_HSE06_in_GPa": 44}, "structure": {"cell": {"a": 4.349, "c": 7.085}, "sites": [["Cd", "2b", "1/3", "2/3", 0], ["Se", "2b", "1/3", "2/3", 0.3761]], "relaxed_in": "HSE06", "starting_structure": "a measured one from the Crystallography Open Database"}, "notes_on_the_results": {"notes": ["Elastic constants in GPa (atoms relaxed under strains of about 1%, x along a and y in the plane of a and b): C₁₁ = 73.1, C₁₂ = 41.7, C₁₃ = 35.0, C₃₃ = 81.2, C₄₄ = 14.1.", "A polycrystal, by Hill's mean: bulk modulus 50.1 GPa, shear modulus 16.2 GPa, Young's modulus 43.9 GPa, Poisson's ratio 0.35.", "Held at the hybrid's lattice and not its own, and with its atoms relaxed, r²SCAN gives a bulk modulus of 50.2 GPa and a shear modulus of 15.1 GPa."]}, "run_times": {"this_calculation": ["r²SCAN relaxation in a fixed cell for the elastic constants, 5 runs (4 atoms, 196 k-points): from 11 s (2 steps) to 88 s (3 steps) on 4 vCPUs (Intel Xeon), summing to 3.0 min.", "HSE06 relaxation in a fixed cell for the elastic constants, 4 runs (4 atoms, 75 k-points): from 17 s (1 step) to 46 s (2 steps) on 16 vCPUs (Intel Xeon), summing to 2.0 min.", "r²SCAN single point for the elastic constants, 8 runs (4 atoms): from 3 s (75 k-points) to 18 s (196 k-points) on 4 vCPUs (Intel Xeon), summing to 93 s.", "Together these used 51 vCPU-minutes."]}}